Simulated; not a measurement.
{"formula": "SrHfS3", "space_group": "Pnma", "property": "pair of antisites", "of": {"defect": "Hf and Sr on each other's sites", "charge": 0}, "method": {"name": "r²SCAN supercell, relaxed in a fixed cell", "program": "dft", "known_error": "It wasn't checked against measurement; in our tests larger cells changed it by up to 0.52 eV, and may change it by more where the two atoms aren't neighbours or leave their sites."}, "notes": ["Two nearby atoms of unlike elements, from among Hf and Sr, were exchanged in a supercell of 80 atoms that repeats every 13.5 Å, and all atoms were relaxed in the fixed cell.", "Only the neutral defect was calculated, though in a crystal with a gap a charged one may cost less.", "The values leave out spin–orbit coupling.", "The remaining notes are on the crystal's structure and ground state.", "The gap in r²SCAN is typically 20 to 30% too narrow, by our tests.", "With spin–orbit coupling a gap in r²SCAN is usually too narrow, so it needn't be nearer the real one than the gap without."], "caution": "The crystal's structure or ground state is in some doubt; see the notes after the results.", "structure": {"cell": {"a": 7.088, "b": 9.746, "c": 6.741}, "sites": [["Sr", "4c", 0.0768, 0.25, 0.4768], ["Hf", "4a", 0, 0, 0], ["S", "4c", 0.4823, 0.25, 0.5941], ["S", "8d", 0.1981, 0.548, 0.694]], "relaxed_in": "r²SCAN", "starting_structure": "a calculated one from the Materials Project"}, "values": {"energy_to_exchange_two_nearby_atoms_eV": 2.64}, "ground_state": {"method": "r²SCAN", "program": "dft", "energy_above_hull_meV_per_atom": 7, "magnetic_order": "none"}, "notes_on_the_results": {"notes": ["The cheapest pair is Hf–Sr (4.32 Å), whose exchange takes 2.64 eV.", "The mean distance to the atoms that were nearest to each site goes from 2.54 to 2.81 Å with Sr on Hf's site (6 S) and from 3.05 to 2.63 Å with Hf on Sr's site (6 S, which end at 2.52 to 2.69 Å). The distances that shorten by 0.4 Å or more, to under 3.6 Å, are 1 Hf–S from 2.97 to 2.52 Å, 2 Hf–S from 3.17 to 2.67 Å, 1 S–S from 4.12 to 3.47 Å, 1 S–S from 3.94 to 3.48 Å and 1 S–S from 4.68 to 3.60 Å. One S atom moves by 0.9 Å.", "The crystal's gap in r²SCAN is 1.82 eV, and the swap leaves no level deep in it, and no free electrons or holes.", "One Sr lies 7.7 Å away, about as far as the supercell reaches, yet its bond to one S, which is 5.1 Å from the defect, goes from 3.36 to 3.51 Å. So the distortion may be that of the defect and its copies together, and a lone one's may differ. A learned potential (PET-OMat) gave DFT its first guesses, and found no other low minimum by pushing the atoms around this pair, leaving aside any in which it goes back. Also relaxed: Hf–Sr (4.07 Å), 0.10 eV higher; Hf–Sr (3.87 Å), 0.11 eV higher.", "The remaining notes are on the crystal's structure and ground state.", "The crystal lies 7 meV per atom above another structure of this formula, one from OQMD in space group Pnma too but with its atoms arranged differently."]}, "run_times": {"this_property": ["The learned potential PET-OMat, relaxations of a supercell with an antisite pair (80 atoms, 3 defect positions): 56 s on 16 vCPUs (AMD EPYC).", "r²SCAN relaxation in a fixed cell, 5 runs (80 atoms, 4 k-points): from 42 s (6 steps) to 56 s (5 steps) on 16 vCPUs (AMD EPYC), summing to 3.9 min.", "r²SCAN single point, 11 runs (80 atoms): from 37 s (2×2×2 k-mesh) to 58 s (4 k-points, spin-polarised) on 16 vCPUs (AMD EPYC), summing to 8.6 min.", "r²SCAN single point, 2 runs (20 atoms): 10 s (16 k-points) and 16 s (32 k-points) on 4 vCPUs (AMD EPYC).", "Together these used 3.6 vCPU-hours.", "Its runs, timed or not, include those on the perfect crystal."]}}